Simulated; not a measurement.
{"formula": "LiSr2MnH6", "space_group": "Fm-3m", "property": "relaxed structure and formation energy", "method": {"name": "r²SCAN", "program": "dft", "known_error": "On compounds other than oxides and halides in our tests, it missed measured formation enthalpies by 0.06 eV per atom and volumes by 1.6% on average. Its competing phases and elements may have used any of our builds. Put on one zero, their energies agreed within 0.13 meV per atom in nine of ten, but about one magnetic run in fifty ended in another state."}, "notes": ["A learned potential took the relaxation's first steps, and DFT finished it. No distortion of lower symmetry was looked for, except any that an order of spins or orbitals brings, so the crystal may be unstable against one.", "In our tests the cohesive energies of 22 transition metals missed by 0.4 eV per atom on average, and a compound carries its elements' errors in proportion.", "The formation energy leaves out zero-point energy, which matters with so much hydrogen.", "Our list of phases has no other structure of this formula, so none was compared.", "The gap in r²SCAN is typically 20 to 30% too narrow, by our tests."], "values": {"formation_energy_eV_per_atom": -0.493, "energy_above_hull_meV_per_atom": 40, "cohesive_energy_eV_per_atom": 2.73, "band_gap_eV": 1.58, "gap_is_direct": false, "least_direct_gap_eV": 1.63, "density_g_per_cm3": 3.87, "volume_Å3_per_atom": 10.45, "magnetic_order": "none", "dimensions_of_bonding": 3, "is_polar": false, "nearest_neighbours_Å": {"Mn–H": 1.74, "Li–H": 2.0, "Sr–H": 2.65}, "neighbours": {"Li": "6 H at 2.00 Å [LiH₆ octahedron]", "Sr": "12 H at 2.65 Å [SrH₁₂ cuboctahedron]", "Mn": "6 H at 1.74 Å [MnH₆ octahedron]", "H": "1 Mn at 1.74 Å, 1 Li at 2.00 Å and 4 Sr at 2.65 Å"}, "shortest_distances_of_other_pairs_Å": {"Li–Sr": 3.24, "Sr–Mn": 3.24, "Li–Mn": 3.74, "Sr–Sr": 3.74}, "lowest_mixture_of_other_formulas": [{"formula": "LiSrH3", "space_group": "Pm-3m", "share_of_atoms": 0.5, "formation_energy_eV_per_atom": -0.607}, {"formula": "Sr2MnH6", "space_group": "Fm-3m", "share_of_atoms": 0.45, "formation_energy_eV_per_atom": -0.51, "structure_is_by_analogy": true}, {"formula": "Mn", "share_of_atoms": 0.05}], "energy_above_that_mixture_meV_per_atom": 40}, "structure": {"cell": {"a": 7.476}, "sites": [["Li", "4a", 0, 0, 0], ["Sr", "8c", 0.25, 0.25, 0.25], ["Mn", "4b", 0.5, 0.5, 0.5], ["H", "24e", 0.2678, 0, 0]], "relaxed_in": "r²SCAN", "before_relaxation": {"source": "a calculated one from the Open Quantum Materials Database", "space_group": "Fm-3m", "cell": {"a": 7.404}, "sites": [["Li", "4a", 0, 0, 0], ["Sr", "8c", 0.25, 0.25, 0.25], ["Mn", "4b", 0.5, 0.5, 0.5], ["H", "24e", 0.2667, 0, 0]]}}, "notes_on_the_results": {"notes": ["The hull is built from a list of measured and predicted phases of these elements, in the same method. Most of those were relaxed by a learned potential and then loosely by DFT, which in a few left the potential's cell as it was. Where a further search of such a phase's structure and magnetic order ended lower and lowers the hull, that result counts.", "Through its 6 H, Li shares faces with 8 Sr, and corners with 6 Mn. Through its 12 H, Sr shares faces with 4 Li, 6 Sr and 4 Mn, and corners with 12 Sr. Through its 6 H, Mn shares faces with 8 Sr, and corners with 6 Li.", "The formation energy is relative to bcc Li, fcc Sr (ferromagnetic in r²SCAN, unlike the real metal; the moments lower that metal by about 8 meV per Sr atom), antiferromagnetic δ-Mn (lower in r²SCAN than its usual form) and H₂ molecules.", "No moments survive from a start with parallel spins. The first, coarse run had moments, which died in the relaxation.", "The band gap is indirect, from Γ to X. The least direct gap lies at X."]}, "run_times": {"relaxation_and_ground_state": ["The learned potential PET-OMat, first guess at the structure, which DFT may not use (10 atoms): 6 s on 4 vCPUs (AMD EPYC).", "r²SCAN single point (10 atoms, 5×5×5 k-mesh, spin-polarised): 4 s on 4 vCPUs (AMD EPYC).", "r²SCAN relaxation, 2 runs (10 atoms, 7×7×7 k-mesh, spin-polarised, 5 steps): 6 to 7 s each on 16 vCPUs (AMD EPYC).", "r²SCAN single point (10 atoms, 7×7×7 k-mesh): 6 s on 4 vCPUs (Intel Xeon).", "r²SCAN single point with band energies, 2 runs (10 atoms, 5×5×5 k-mesh): 6 s (bands at 30 k-points) and 6 s (bands at 5 k-points) on 4 vCPUs (Intel Xeon).", "Together these used 5.3 vCPU-minutes."]}}